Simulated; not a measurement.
{"material": "amorphous SiO₂/largely crystalline HfO₂ with an oxide layer of 75% U and 25% B", "family": "dipole layers between amorphous silica and largely crystalline hafnia", "design": {"dopant": "U", "codopant": "B", "share": 25}, "added_cations_1e14_per_cm2": {"B": 1.81, "U": 5.44}, "method": "Learned potentials made this structure. NEP89 quenched the two films, and PET-MAD relaxed them, and then, with every mass set to 25 u, melted the middle of the stack at 5000 K, held it at 3200 K for 4.5 ps, cooled it to 1400 K in 9 ps and then to 100 K, and relaxed it. r²SCAN at 500 eV (PAW, Γ point, dipole correction) then relaxed it for up to 12 steps, towards 0.12 eV/Å. Atoms tagged 0 stayed where the potentials put them, and those tagged 2 moved as one body. The undoped stacks' and crystalline oxides' values were calculated beforehand in the DFT code, with the same PAW files. A threshold shift is the vacuum step of a blank, which is the same stack with a layer of HfO₂, less this stack's.", "check_against_measurements": "This method missed its check: for six elements, differences between mean shifts were 0.32 V off, where 0.25 was allowed and predicting no change gives 0.44. That supports a large change's direction, and not its size. The other quantities are unchecked. No measured shift was compared for B. No measured shift was compared for U.", "limits": "There is no silicon channel, gate metal or fixed charge, and the layer was put at the interface by hand. The potentials have no explicit long-range electrostatics. PET-MAD's energies favour large dipoles more than r²SCAN's do, so it probably exaggerates differences between layers. The slab's free faces can set its gap. The melt's height is fixed by an assumed volume for each oxide, which the added thickness mostly repeats.", "note": "This is one small glass. Its step scatters from glass to glass by 0.6 to 1.2 V, depending on the layer, so only the mean of many is a prediction. A state's shares are as the DFT code divides it among the atoms, and another division would give other shares.", "zero_of_the_shifts": "The blank only adds HfO₂ to HfO₂, which should shift nothing, yet its vacuum step lies 0.26 ± 0.05 V from that of the stack with no layer, for an unknown cause. So the zero of these shifts is unsure by about that much, and those from the blank were mostly more negative than the measured ones.", "threshold_shift_of_all_cells_V": {"mean": -0.336, "standard_error": 0.064, "cells": 117, "mean_from_the_stack_with_no_layer": -0.076}, "r2SCAN": {"vacuum_step_hafnia_less_silica_eV": -1.193, "slab_gap_eV": 0.901, "highest_filled_state_shares": {"O": 0.96, "Si": 0.0, "Hf": 0.04, "U": 0.0, "B": 0.0}, "lowest_empty_state_shares": {"O": 0.14, "Si": 0.0, "Hf": 0.0, "U": 0.85, "B": 0.0}, "threshold_shift_V": -0.632, "largest_force_left_eV_per_angstrom": 0.104, "dopants": {"B": {"effective_coordination_number": 2.97, "oxygen_bond_angstrom": 1.379, "share_of_its_oxygens_on_Si": 0.17, "share_of_its_oxygens_on_Hf": 0.5}, "U": {"effective_coordination_number": 4.23, "oxygen_bond_angstrom": 1.987, "share_of_its_oxygens_on_Si": 0.12, "share_of_its_oxygens_on_Hf": 0.5}}, "Si_O_Si_bridges": 45, "oxygens_on_one_Si": 6, "O_O_bonds": 0}, "structure_from_the_learned_potentials": {"cell_angstrom": [10.5, 10.5, 30.0], "elements": "O Si O O O O O O Si Si O O O Si O O O Si O O Si O O O Si Si O Si Si Si Si O O O O O O Si Si O Si O Si O O O O O Si Si O O O Si O O O Si O O Si O Si O O Si Si O O O O O Hf O O O Hf O O O O O O O O O Hf O Hf O O O O O O O Hf O O O O O Hf O Hf O O O Hf O Hf Hf Hf O O O Hf O Hf Hf O O O Hf Hf O Hf O Hf O O Hf O O O Hf O Hf Hf Hf O Hf O O O O U O O O U O B O O U O O U U B O O O U O O O O O O O O", "tags": "11000011000111110101000110110001100010001001010111000100100101010110100021211122221122221212212211122111121222221212111121122122212211111212211111111111111111111111111111111", "positions_angstrom": [[2.453, 5.012, 16.253], [0.742, 1.219, 9.358], [7.84, 9.416, 5.735], [8.157, 5.403, 7.524], [1.144, 0.239, 5.981], [3.814, 4.537, 5.722], [6.283, 8.861, 10.63], [6.835, 0.797, 9.712], [5.002, 1.686, 6.257], [2.759, 5.348, 6.685], [5.724, 2.92, 5.511], [3.854, 1.638, 11.897], [4.337, 10.365, 9.916], [3.277, 0.376, 11.053], [7.351, 5.053, 11.466], [5.812, 6.887, 12.361], [7.448, 3.324, 9.032], [8.943, 5.121, 11.34], [1.737, 1.59, 8.104], [9.598, 3.916, 12.104], [8.158, 5.497, 5.896], [0.932, 2.723, 5.783], [3.029, 6.828, 6.103], [9.332, 5.084, 9.777], [9.545, 8.038, 11.694], [9.995, 9.21, 8.787], [9.599, 8.555, 10.18], [10.336, 2.496, 11.938], [6.322, 9.556, 6.301], [4.019, 7.942, 6.719], [8.679, 4.283, 8.574], [5.22, 5.714, 10.087], [9.59, 6.46, 11.907], [1.177, 5.092, 6.583], [6.14, 9.698, 7.919], [0.122, 8.522, 5.738], [2.341, 8.082, 14.163], [4.744, 5.787, 8.581], [5.435, 4.437, 5.966], [9.903, 0.354, 8.836], [5.804, 5.441, 11.58], [5.652, 0.36, 5.64], [0.051, 3.935, 6.361], [4.99, 4.245, 12.318], [9.838, 3.474, 7.756], [5.373, 2.813, 10.326], [8.956, 8.503, 7.774], [1.807, 0.49, 10.365], [1.746, 9.111, 13.008], [6.283, 2.223, 9.157], [4.578, 7.365, 8.155], [5.369, 8.294, 5.887], [9.338, 4.465, 5.407], [6.512, 8.373, 12.177], [8.583, 6.984, 5.496], [2.973, 9.179, 6.628], [0.086, 2.342, 10.32], [1.333, 9.26, 6.585], [5.412, 1.902, 7.802], [1.236, 2.64, 12.734], [9.041, 8.372, 6.153], [5.779, 9.262, 13.33], [1.845, 1.586, 6.484], [8.135, 8.474, 12.389], [5.596, 4.886, 7.528], [5.193, 2.623, 11.95], [5.89, 9.987, 9.52], [3.397, 1.702, 6.074], [9.37, 1.438, 12.673], [3.217, 5.222, 8.267], [0.969, 8.95, 8.142], [6.674, 5.241, 5.267], [6.497, 7.654, 24.307], [1.856, 4.556, 19.767], [10.453, 5.916, 24.68], [8.566, 1.924, 17.111], [7.998, 9.558, 19.427], [9.248, 2.379, 21.035], [2.395, 9.412, 24.727], [5.2, 9.404, 24.676], [2.714, 4.157, 22.903], [10.494, 4.168, 22.717], [1.848, 0.01, 16.47], [9.928, 5.941, 21.102], [2.396, 5.906, 24.721], [7.969, 0.658, 22.916], [6.495, 0.655, 24.303], [7.641, 9.408, 24.733], [10.489, 4.06, 20.514], [0.0, 0.659, 22.72], [5.226, 5.047, 15.557], [10.445, 2.419, 24.671], [2.719, 0.657, 22.912], [1.859, 7.483, 19.437], [5.25, 7.649, 22.718], [7.972, 7.662, 22.922], [2.71, 9.412, 19.448], [0.351, 4.898, 14.514], [6.628, 6.546, 18.198], [5.243, 4.154, 22.71], [2.389, 2.411, 24.722], [3.948, 4.266, 18.448], [5.221, 0.678, 20.503], [1.169, 9.46, 20.873], [2.727, 2.614, 19.5], [0.002, 7.673, 22.727], [8.072, 3.623, 14.407], [7.966, 4.163, 22.91], [3.834, 5.906, 23.194], [7.636, 2.408, 24.722], [9.084, 5.912, 23.206], [1.246, 4.16, 24.3], [2.146, 5.785, 18.173], [5.249, 0.65, 22.715], [7.602, 4.638, 16.896], [5.198, 5.9, 24.672], [5.622, 8.207, 17.623], [7.974, 0.1, 14.65], [0.046, 7.772, 20.595], [8.763, 5.986, 18.0], [5.194, 2.407, 24.669], [3.875, 9.22, 17.793], [6.046, 9.164, 19.404], [1.252, 7.662, 24.31], [1.246, 0.661, 24.305], [1.661, 0.642, 19.111], [3.835, 9.407, 23.199], [7.641, 5.905, 24.731], [9.079, 2.412, 23.197], [10.486, 2.736, 18.788], [10.451, 9.42, 24.691], [3.83, 2.408, 23.192], [7.138, 0.919, 19.974], [0.093, 2.193, 15.441], [9.224, 7.667, 16.308], [0.097, 1.408, 17.272], [4.073, 2.285, 21.007], [6.492, 4.156, 24.298], [0.219, 0.776, 20.63], [9.088, 9.412, 23.211], [2.72, 7.66, 22.915], [8.292, 2.433, 19.023], [0.858, 10.027, 14.09], [8.736, 4.478, 19.352], [2.983, 2.301, 14.799], [0.505, 8.483, 12.227], [1.559, 3.583, 14.617], [2.96, 9.704, 12.174], [5.401, 8.127, 15.446], [7.587, 9.165, 17.321], [3.738, 6.361, 15.247], [0.209, 5.648, 17.911], [5.362, 9.271, 14.638], [9.119, 7.762, 19.119], [1.698, 7.53, 16.723], [3.683, 1.106, 16.56], [9.789, 9.898, 16.646], [5.156, 2.342, 16.583], [5.749, 4.453, 17.53], [0.833, 8.787, 15.654], [8.788, 8.888, 16.715], [1.364, 2.408, 20.998], [2.273, 2.386, 17.369], [4.134, 6.665, 17.288], [8.069, 1.863, 14.4], [6.416, 3.288, 18.965], [3.931, 9.648, 20.967], [4.169, 1.088, 18.813], [9.146, 9.373, 21.103], [9.468, 0.435, 19.005], [6.335, 2.013, 12.892], [4.826, 10.399, 15.222], [3.057, 5.403, 13.796]]}, "structure_after_r2SCAN": {"cell_angstrom": [10.5, 10.5, 30.0], "elements": "O Si O O O O O O Si Si O O O Si O O O Si O O Si O O O Si Si O Si Si Si Si O O O O O O Si Si O Si O Si O O O O O Si Si O O O Si O O O Si O O Si O Si O O Si Si O O O O O Hf O O O Hf O O O O O O O O O Hf O Hf O O O O O O O Hf O O O O O Hf O Hf O O O Hf O Hf Hf Hf O O O Hf O Hf Hf O O O Hf Hf O Hf O Hf O O Hf O O O Hf O Hf Hf Hf O Hf O O O O U O O O U O B O O U O O U U B O O O U O O O O O O O O", "tags": "11000011000111110101000110110001100010001001010111000100100101010110100021211122221122221212212211122111121222221212111121122122212211111212211111111111111111111111111111111", "positions_angstrom": [[2.489, 5.316, 16.101], [0.724, 1.239, 9.345], [7.84, 9.416, 5.735], [8.157, 5.403, 7.524], [1.144, 0.239, 5.981], [3.814, 4.537, 5.722], [6.252, 8.85, 10.574], [6.826, 0.809, 9.727], [5.002, 1.686, 6.257], [2.759, 5.348, 6.685], [5.724, 2.92, 5.511], [3.824, 1.625, 11.844], [4.326, 10.399, 9.827], [3.272, 0.378, 10.964], [7.317, 5.048, 11.5], [5.79, 6.925, 12.357], [7.448, 3.324, 9.032], [8.906, 5.147, 11.344], [1.737, 1.59, 8.104], [9.59, 3.949, 12.082], [8.158, 5.497, 5.896], [0.932, 2.723, 5.783], [3.029, 6.828, 6.103], [9.29, 5.11, 9.783], [9.507, 8.071, 11.714], [9.995, 9.21, 8.787], [9.664, 8.571, 10.206], [10.349, 2.549, 11.926], [6.322, 9.556, 6.301], [4.019, 7.942, 6.719], [8.679, 4.283, 8.574], [5.218, 5.732, 10.088], [9.531, 6.496, 11.918], [1.177, 5.092, 6.583], [6.14, 9.698, 7.919], [0.122, 8.522, 5.738], [2.363, 8.236, 14.123], [4.744, 5.787, 8.581], [5.435, 4.437, 5.966], [9.903, 0.354, 8.836], [5.775, 5.462, 11.585], [5.652, 0.36, 5.64], [0.051, 3.935, 6.361], [4.93, 4.258, 12.284], [9.838, 3.474, 7.756], [5.336, 2.836, 10.282], [8.956, 8.503, 7.774], [1.777, 0.494, 10.351], [1.766, 9.199, 12.905], [6.28, 2.229, 9.146], [4.578, 7.365, 8.155], [5.369, 8.294, 5.887], [9.338, 4.465, 5.407], [6.476, 8.412, 12.125], [8.583, 6.984, 5.496], [2.973, 9.179, 6.628], [0.076, 2.36, 10.31], [1.333, 9.26, 6.585], [5.412, 1.902, 7.802], [1.28, 2.759, 12.671], [9.041, 8.372, 6.153], [5.73, 9.374, 13.208], [1.845, 1.586, 6.484], [8.091, 8.534, 12.367], [5.596, 4.886, 7.528], [5.134, 2.645, 11.892], [5.882, 10.007, 9.492], [3.397, 1.702, 6.074], [9.415, 1.494, 12.707], [3.217, 5.222, 8.267], [0.969, 8.95, 8.142], [6.674, 5.241, 5.267], [6.62, 7.934, 24.171], [1.945, 4.835, 19.631], [10.576, 6.196, 24.544], [8.656, 2.142, 17.005], [8.125, 9.825, 19.299], [9.374, 2.634, 20.882], [2.518, 9.692, 24.592], [5.323, 9.683, 24.541], [2.837, 4.436, 22.768], [10.617, 4.447, 22.581], [1.837, 0.16, 16.453], [10.038, 6.217, 20.946], [2.519, 6.186, 24.585], [8.093, 0.937, 22.78], [6.619, 0.935, 24.168], [7.765, 9.688, 24.597], [10.598, 4.33, 20.408], [0.124, 0.938, 22.584], [5.295, 5.27, 15.472], [10.569, 2.699, 24.535], [2.842, 0.937, 22.776], [1.951, 7.736, 19.319], [5.374, 7.928, 22.582], [8.095, 7.941, 22.786], [2.794, 9.66, 19.332], [0.492, 4.981, 14.281], [6.693, 6.773, 18.059], [5.366, 4.433, 22.575], [2.513, 2.691, 24.586], [4.026, 4.538, 18.307], [5.354, 0.958, 20.389], [1.281, 9.729, 20.737], [2.875, 2.915, 19.38], [0.125, 7.953, 22.592], [8.019, 3.708, 14.278], [8.089, 4.443, 22.774], [3.957, 6.186, 23.058], [7.76, 2.688, 24.586], [9.207, 6.191, 23.07], [1.369, 4.44, 24.164], [2.208, 6.066, 18.061], [5.372, 0.93, 22.58], [7.713, 4.859, 16.798], [5.322, 6.179, 24.536], [5.728, 8.466, 17.541], [7.856, 0.191, 14.6], [0.142, 8.045, 20.478], [8.841, 6.223, 17.927], [5.318, 2.686, 24.533], [3.995, 9.55, 17.663], [6.176, 9.393, 19.307], [1.375, 7.941, 24.174], [1.37, 0.94, 24.169], [1.844, 0.946, 19.013], [3.958, 9.687, 23.063], [7.765, 6.184, 24.595], [9.202, 2.692, 23.061], [10.592, 3.019, 18.641], [10.575, 9.699, 24.555], [3.953, 2.687, 23.056], [7.264, 1.178, 19.82], [0.242, 2.435, 15.362], [9.288, 7.981, 16.091], [0.198, 1.653, 17.179], [4.207, 2.562, 20.859], [6.615, 4.436, 24.163], [0.363, 1.062, 20.519], [9.211, 9.692, 23.075], [2.843, 7.939, 22.779], [8.401, 2.699, 18.892], [1.064, 10.301, 13.939], [8.822, 4.741, 19.259], [3.127, 2.38, 14.715], [0.414, 8.522, 12.389], [1.706, 3.704, 14.502], [2.991, 9.62, 12.002], [5.494, 8.335, 15.365], [7.637, 9.413, 17.186], [3.789, 6.631, 15.163], [0.28, 5.928, 17.753], [5.426, 9.459, 14.538], [9.231, 8.028, 18.963], [1.74, 7.878, 16.659], [3.825, 1.3, 16.506], [9.787, 10.204, 16.461], [5.32, 2.54, 16.413], [5.846, 4.681, 17.379], [0.846, 9.08, 15.544], [8.807, 9.175, 16.524], [1.49, 2.704, 20.86], [2.416, 2.62, 17.206], [4.157, 6.958, 17.172], [7.978, 1.955, 14.321], [6.496, 3.532, 18.808], [4.047, 9.934, 20.797], [4.366, 1.419, 18.644], [9.248, 9.63, 20.962], [9.632, 0.673, 18.878], [6.282, 2.047, 12.835], [4.912, 10.593, 15.123], [3.219, 5.678, 13.7]]}, "run_times": ["melt and quench of 2 cells with the learned potential PET-MAD, 64 runs (173 atoms): 2,401 to 6,276 s each on 4 vCPUs (AMD EPYC, Intel Xeon).", "r²SCAN relaxation, 126 runs (173 atoms): 574 to 7,458 s each on 16 vCPUs (AMD EPYC, Intel Xeon).", "HSE06 single point, 4 runs (173 atoms): 693 to 2,666 s each on 16 vCPUs (AMD EPYC, Intel Xeon)."]}